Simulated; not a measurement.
{"formula": "CrSb2", "space_group": "Pnnm", "property": "sound speeds, the Debye temperature, and rough estimates of the thermal conductivity", "method": {"name": "Christoffel's equation for sound, starting from the crystal as relaxed in optB88-vdW", "program": "VASP 6.6.1", "run_in": "optB88-vdW", "by_quantity": ["Debye temperature, longitudinal speed of sound, transverse speed of sound: optB88-vdW, from the elastic constants"], "in_general": "The elastic constants, from strained cells in the ground state's own method, give the speeds and the Debye temperature. Cahill's model gives the conductivity of a glass, and Slack's formula a rough one for the crystal, with no scattering calculated and the anharmonicity guessed from Poisson's ratio. In our test on 51 measured crystals, with r²SCAN's elastic constants, Slack's was typically off by a factor of 2.6, either way. The ground state's own program gives the stresses. Our own scripts fit the elastic constants to them, and apply the published formulas."}, "values": {"longitudinal_sound_speed_of_a_polycrystal_in_km/s": 4.32, "shear_sound_speed_of_a_polycrystal_in_km/s": 2.56, "Debye_mean_of_the_sound_speeds_in_km/s": 2.81, "highest_sound_speed_in_any_direction_in_km/s": 4.8, "lowest_sound_speed_in_any_direction_in_km/s": 2.04, "acoustic_impedance_of_a_polycrystal_in_MRayl": 30.4, "Debye_temperature_from_the_elastic_constants_in_K": 293, "least_lattice_thermal_conductivity_at_300_K_by_Cahill's_model_in_W/(m_K)": 0.61, "lattice_thermal_conductivity_at_300_K_by_Slack's_formula_in_W/(m_K)": null}, "structure": {"cell": {"a": 6.037, "b": 6.916, "c": 3.34}, "sites": [["Cr", "2a", 0, 0, 0], ["Sb", "4g", 0.1826, 0.3631, 0]], "relaxed_in": "optB88-vdW", "starting_structure": "a measured one from the Crystallography Open Database"}, "notes_on_the_results": {"notes": ["Sound, from the elastic constants by VASP's optB88-vdW: in a polycrystal 4.32 km/s lengthwise and 2.56 in shear, from a bulk modulus of 69.6 GPa, a shear modulus of 46.2 GPa and a density of 7.04 g/cm³. Its acoustic impedance is 30.4 MRayl.", "The three waves' speeds in km/s are 4.38, 3.06 and 2.78 along a; 4.61, 3.06 and 2.04 along b; 3.97, 2.78 and 2.04 along c. Over all directions they range from 2.04 to 4.80.", "Debye temperature: 293 K, from a mean speed of 2.81 km/s, which is over the single crystal's directions and weights the slowest waves most.", "Cahill's model gives 0.61 W/(m K) at 300 K for the conductivity that its lattice would have as a glass, which is roughly the least that it could have.", "In optB88-vdW it is a metal, whose electrons carry and scatter heat, so Slack's estimate is left out."]}, "run_times": {"this_calculation": ["The learned potential PET-OMat, finite-difference Hessian to precondition DFT's relaxation, 9 runs (12 atoms): 8 to 11 s each on 4 vCPUs (AMD EPYC), summing to 88 s.", "VASP, optB88-vdW relaxation in a fixed cell for the elastic constants, 9 runs (12 atoms, 504 k-points, spin-polarised): from 48 min (2 steps) to 6.7 h (8 steps) on 16 vCPUs, summing to 25 h.", "Together these used 399 vCPU-hours."]}}